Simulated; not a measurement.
{"formula": "CeMnI6", "space_group": "P-31m", "property": "refractive index and optical absorption", "method": {"name": "r²SCAN+U+rVV10 by independent particles, moved to HSE06's gap, without excitons, local fields, phonons or spin–orbit coupling", "program": "dft", "known_error": "We have no test on magnets, and in our tests on 54 other crystals with direct gaps over 1.2 eV, it missed the refractive index measured below the gap by 3% on average."}, "notes": ["Spin–orbit coupling, which is left out, narrows the band gap by an estimated 0.14 eV, and may move the onsets by as much.", "The onsets share the error of HSE06's gap. We have no test on such magnets, and in our tests on 44 magnetic insulators of 3d metals HSE06 missed the measured gap by 0.7 eV on average.", "Coordinates of k are in the reciprocal axes of the conventional cell.", "The remaining notes are on the crystal's structure and ground state.", "r²SCAN leaves the 4f electron of trivalent Ce at the Fermi level, which can make an insulator a metal. A partly filled 4f shell has several states in r²SCAN, and a calculation can end in one that is up to 0.1 eV per atom above the lowest.", "In our tests on five chlorides and bromides, the gap in r²SCAN with a U was up to 1.5 eV too narrow.", "With spin–orbit coupling a gap in r²SCAN+U+rVV10 is usually too narrow, so it needn't be nearer the real one than the gap without.", "r²SCAN+U+rVV10 can choose the wrong magnetic order, or give one to a crystal that really has none."], "caution": "The crystal's structure or ground state is in some doubt; see the notes after the results.", "structure": {"cell": {"a": 7.246, "c": 7.181}, "sites": [["Ce", "1a", 0, 0, 0], ["Mn", "1b", 0, 0, 0.5], ["I", "6k", 0.3262, 0, 0.2616]], "relaxed_in": "r²SCAN+U+rVV10 (U = 1.7 eV on Mn)", "starting_structure": "a calculated one from the Alexandria database"}, "values": {"refractive_index_at_long_wavelengths": 2.31, "electronic_permittivity": 5.33, "refractive_index_at_589_nm": 2.34, "refractive_index_at_589_nm_by_polarisation": {"across c": 2.55, "along c": 1.87}, "birefringence_at_long_wavelengths": 0.173, "birefringence_at_589_nm": 0.678, "abbe_number": null, "onset_of_direct_absorption_at_1_per_μm_eV": 1.72, "onset_above_band_gap_eV": 0.21, "onset_of_direct_absorption_at_10_per_μm_eV": 1.8, "direct_absorption_at_589_nm_per_μm": 14, "efficiency_of_an_ideal_solar_cell_0.5_μm_thick_by_direct_absorption_percent": 25.1}, "ground_state": {"method": "r²SCAN+U+rVV10", "program": "dft", "energy_above_hull_meV_per_atom": 61, "magnetic_order": "ferromagnetic", "kind_of_order_is_decided_in_this_method": false}, "notes_on_the_results": {"notes": ["Every transition is moved up by 0.84 eV, which makes the least direct gap 1.57 eV, as in HSE06. The band gap in HSE06 is 1.50 eV, and without a phonon or the flip of a spin nothing is absorbed between the two.", "The transition across r²SCAN+U+rVV10's least direct gap, at a point near k = (0.66, −0.33, 0.01), is forbidden or nearly so: its Kane energy 2|p|²/m is under 0.01 eV. The first transition at that point whose mean Kane energy is 1 eV or more lies 2.35 eV higher.", "The polarisations' onsets lie close together: their spread, from where one reaches 1 per μm to where all do, is 0.01 eV.", "Up to 9 eV, the mean ε₂, smoothed by 0.1 eV, has 5 peaks, of which the lowest in energy and the most prominent are 3.2 at 2.0 eV, 2.8 at 2.7 eV, 4.3 at 5.3 eV and 6.9 at 7.6 eV.", "Light of 589 nm lies above the direct gap, so the index there is the real part of a complex one, which we haven't tested and which can change fast with the wavelength. The mean index doesn't rise from 656 nm to 486, where it is 2.69 and 2.41, so it has no Abbe number.", "Sunlight (AM1.5G) offers 29.0 mA/cm² above the band gap of 1.50 eV, of which a film 500 nm thick on a mirror, with no reflection at its front, absorbs 22.8 by direct transitions. With only the radiative loss of a perfect absorber with that gap, a film's efficiency would be 25.1%. That is as uncertain as the absorption near the edge.", "The shift exceeds the gap that it corrects, so the strength of the absorption near the edge is uncertain. Where that absorption is strong, the index is uncertain too, even at long wavelengths. In a magnet one shift for all transitions is crude, and those within an ion's own shell, which colour many such crystals, are missing. Local fields would lower the index and the absorption most for light polarised perpendicular to its chains. If p, d or f levels of I form a band edge, spin–orbit coupling mixes them, which can brighten a weak or forbidden transition, though not one that parity forbids. r²SCAN+U+rVV10 misplaces the f levels of Ce, so the transitions from or to them are unreliable.", "The remaining notes are on the crystal's structure and ground state.", "The crystal's relaxation began in space group C2/m with 8 atoms in the primitive cell, and ended within 0.03 Å of the higher symmetry of space group P-31m.", "Another structure of this formula, one built by analogy with a form of BaUI₆, in space group C2/c, lies 17 meV per atom below the crystal.", "The magnetic order is undecided, since the lowest states are too close to rank with confidence. The spins lie 7.2 Å or more apart and hardly couple, so they would be paramagnetic at all but the lowest temperatures.", "Its Ce comes out tetravalent, with no moment, which is doubtful in a compound without N, O, F or Cl: in our tests Ce was trivalent in all 30 such compounds that had a gap and a measured structure, though most of their formulas ask for that. So the real crystal, if it exists, may have moments on Ce, and then a narrower gap or none, whatever the method's usual error."]}, "run_times": {"this_property": ["HSE06 single point with band energies (8 atoms, 3×3×3 k-mesh, bands at 6 k-points, spin-polarised): 3.4 min on 16 vCPUs (AMD EPYC).", "r²SCAN+U+rVV10 single point with independent-particle optics, 2 runs (8 atoms, 160 k-points, spin-polarised): 32 s (1 k-point for the optics, 32 empty bands) and 24 min (72 empty bands, k·p interpolation between the k-points) on 16 vCPUs.", "Together these used 7.5 vCPU-hours."]}}